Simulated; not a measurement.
{"formula": "CaU2O6", "space_group": "Immm", "property": "effective masses", "method": {"name": "r²SCAN+U without spin–orbit coupling or phonons, as the bare bands' conductivity masses, averaged over each edge's carriers at 300 K", "program": "The DFT code and BoltzTraP2 26.3.1"}, "notes": ["A carrier's mass is the harmonic mean over directions.", "The distance to the next band is the least at one k-point, among the states within 0.1 eV of the edge.", "The masses are averaged over magnetic domains.", "The moments are held in their order, which a real crystal may have lost at 300 K. Another order, even of nearly the same energy, can halve or double a heavy mass.", "These masses can depend strongly on the U, and with the same U two codes differed by a quarter in one of our tests. Real carriers in such a crystal may hop as small polarons, which are left out.", "In reality an actinide's 5f bands are much changed by spin–orbit coupling and by correlation, which are left out, so the figures for any edge that is made of them are only a rough guide.", "The remaining notes are on the crystal's structure and ground state.", "The ground state's moments on uranium are the spins alone, without the orbital moments that spin–orbit coupling brings. The real moments on uranium, and their order, may be quite different, or they may vanish.", "In our tests on UO₂, CeO₂ and CeF₃, the gap in r²SCAN+U was about 1 to 3 eV too narrow (against the measured gaps in Chen and Kaltsoyannis, J. Phys. Chem. C 126, 11426, 2022; Lukens et al., Chemical Science, 2023; and Itoh et al., Journal of Luminescence, 2009).", "With spin–orbit coupling a gap in r²SCAN+U is usually too narrow, so it needn't be nearer the real one than the gap without.", "r²SCAN+U can choose the wrong magnetic order, or give one to a crystal that really has none."], "caution": "Some of these results are doubtful; see the notes after them.", "values": {"electron_mass_mₑ": 2.0, "electron_masses_by_direction_mₑ": {"along c": 1.3, "along b": 2.3, "along a": 3.6}, "electron_density_of_states_mass_mₑ": 2.1, "effective_density_of_conduction_states_at_300_K_per_cm3": 7.7e+19, "distance_to_the_next_conduction_band_of_its_spin_eV": 0.22, "hole_mass_mₑ": 9.0, "hole_masses_by_direction_mₑ": {"along a": 3.6, "along b": 32, "along c": 42}, "hole_density_of_states_mass_mₑ": 15, "effective_density_of_valence_states_at_300_K_per_cm3": 1.5e+21, "distance_to_the_next_valence_band_of_its_spin_eV": 0.0}, "structure": {"cell": {"a": 4.022, "b": 5.338, "c": 10.8}, "sites": [["Ca", "2a", 0, 0, 0], ["U", "4i", 0, 0, 0.3325], ["O", "4h", 0, 0.2335, 0.5], ["O", "8l", 0, 0.2589, 0.1771]], "relaxed_in": "r²SCAN+U (U = 1 eV on uranium)", "starting_structure": "a calculated one, made by putting other elements into a structure from the Materials Project or the Crystallography Open Database and relaxing it with the learned potential PET-OMat"}, "ground_state": {"method": "r²SCAN+U", "program": "dft", "energy_above_hull_meV_per_atom": 1, "magnetic_order": "antiferromagnetic"}, "notes_on_the_results": {"notes": ["The gap of these bands, 1.22 eV, is well under HSE06's, 2.56, so their edges may be other states than the real ones, or have other shapes.", "The magnetic cell is twice as large as the crystal's primitive cell. That folds the bands, so the next band can be the same one, brought from another wavevector."], "on_the_method": {"known_error": "We have no test on magnets or on bands as narrow as its holes', whose masses depend strongly on the functional and the U, and whose real carriers often hop as small polarons."}}, "run_times": {"this_property": ["r²SCAN+U single point with band energies, 6 runs (18 atoms, 216 k-points, spin-polarised): from 28 s (bands at 1 k-point) to 96 s (bands at 292 k-points) on 16 vCPUs, summing to 6.5 min.", "BoltzTraP2, band interpolation and Boltzmann transport (18 atoms, 12 bands, 489 irreducible k-points): 9 s on 4 vCPUs (AMD EPYC).", "Together these used 1.8 vCPU-hours."]}}